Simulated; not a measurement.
{"material": "amorphous Al₀.₈Nb₀.₂O₁.₇ on Si", "family": "amorphous insulators on silicon, germanium and other cubic channels", "design": {"channel": "Si", "host": "Al", "guest": "Nb", "share": 0.2, "nitrogen": 0}, "what": "one cell of amorphous Al₀.₈Nb₀.₂O₁.₇", "formula": "Al35Nb9O75", "method": "Quenched from the melt with the learned potential PET-MAD, which also gave the vibrations, and relaxed with its cell in r²SCAN (our DFT code). The gap with vibrations is from one snapshot, so its difference from the gap at rest is noisy. A gap is at Γ. It passes over one filled level for every 20 anions, and up to as many empty ones that are spread over fewer than ten atoms. The number of empty levels that are passed over is 4 in r²SCAN, 4 in HSE06, and in dielectric-dependent PBE0 4 at rest and 3 in the snapshot. So those four gaps may not all end on the same level. With 3 empty levels passed over in each, and the same filled ones, the gaps would be 4.00, 5.11, 6.79 and 6.15 eV. Our DFT code is version 0.2.0, and VASP is version 6.6.1, in our patched build r10. PET-MAD gives forces in two ways, as the gradient of its energy and by a quicker direct prediction, which needn't agree with it. This cell was quenched with the gradient, and the glasses in the method's own check against measurements with the direct forces. The optical permittivity is from r²SCAN in VASP.", "check_against_measurements": {"summary": "This method failed its check, against internal photoemission from one group on 12 channels and photoemission from seven groups on silicon. Between channels, a change in the insulator's conduction edge over the channel's valence edge was 0.68 eV off (root mean square), where 0.5 was allowed and predicting no change gives 0.70. A change of insulator was 0.69 eV off for electrons, against 0.64, and 0.87 for holes, against 0.92. Without silica, both were about twice as far off as predicting no change. Against internal photoemission, the conduction edges of insulators other than silica lay 0.5 eV too low on silicon, on average, and 0.5 eV too high on germanium. Barriers for holes were 0.7 eV too high on average, and Al₂O₃'s and HfO₂'s on silicon 0.9 to 2.3 eV too high. Nine of the alloy channels weren't compared, SiGe among them. The channel's gap, which the barrier for electrons subtracts, is unchecked, as are the density, the permittivity and the bonds.", "properties": {}}, "caveats": ["By our own rule, a cell is partly crystallised if its cations' strongest Bragg peak is over half a perfect crystal's. Glassy ones have 0.15 to 0.4 of it, and some lie between.", "The hybrid's gaps of these glasses can miss those of real films by about 2 eV either way. Silica's is 9.9 eV against a measured 8.9 (Afanas'ev and Stesmans, 2000)."], "quench_ps": 13.8, "partly_crystallised": false, "density_g_cm3": 3.164, "optical_permittivity_zz": 2.913, "gap_ev": {"r2scan": 4.077, "hse06": 5.202, "dielectric_dependent_pbe0": 6.881, "dielectric_dependent_pbe0_with_vibrations": 6.154}, "cations": {"Al": {"anions_around": 4.343, "median_bond_angstrom": 1.788}, "Nb": {"anions_around": 5.0, "median_bond_angstrom": 1.895}}, "largest_force_left_ev_angstrom": 0.029, "structure_from_learned_potential": {"lattice_angstrom": [[11.627, 0.0, 0.0], [0.0, 11.627, 0.0], [0.0, 0.0, 11.627]], "sites_fractional": [["O", 0.3443, 0.2784, 0.504], ["O", 0.3748, 0.9312, 0.6561], ["O", 0.7678, 0.6731, 0.6511], ["O", 0.9104, 0.7586, 0.4614], ["Al", 0.5276, 0.6056, 0.0603], ["Al", 0.7499, 0.8105, 0.7227], ["Al", 0.8219, 0.5384, 0.0586], ["Al", 0.1503, 0.3047, 0.0295], ["O", 0.5055, 0.4578, 0.4154], ["O", 0.3233, 0.6388, 0.4675], ["O", 0.26, 0.0269, 0.2128], ["Al", 0.4428, 0.5612, 0.5112], ["Nb", 0.1076, 0.0204, 0.1084], ["O", 0.1, 0.6289, 0.3755], ["Al", 0.9914, 0.6105, 0.9052], ["Al", 0.0679, 0.4846, 0.1548], ["Al", 0.2413, 0.4617, 0.6151], ["O", 0.4869, 0.4076, 0.1252], ["O", 0.988, 0.4533, 0.2911], ["Al", 0.8203, 0.7781, 0.1967], ["O", 0.1893, 0.4475, 0.0763], ["Al", 0.479, 0.4815, 0.2589], ["O", 0.7653, 0.9076, 0.6095], ["Al", 0.3141, 0.1659, 0.1748], ["O", 0.5411, 0.6233, 0.2114], ["O", 0.7229, 0.0329, 0.3429], ["Al", 0.6692, 0.4306, 0.4184], ["O", 0.9487, 0.3012, 0.6773], ["O", 0.9611, 0.5496, 0.5469], ["O", 0.429, 0.9154, 0.8947], ["O", 0.1625, 0.6403, 0.1552], ["O", 0.2977, 0.2745, 0.2732], ["O", 0.1564, 0.869, 0.1028], ["Al", 0.0228, 0.7626, 0.3676], ["O", 0.6494, 0.5148, 0.0139], ["O", 0.3673, 0.7157, 0.7882], ["O", 0.3914, 0.5947, 0.0065], ["O", 0.3495, 0.7904, 0.2714], ["O", 0.9667, 0.7761, 0.2227], ["Al", 0.2258, 0.2881, 0.4033], ["Al", 0.066, 0.7485, 0.1082], ["Al", 0.495, 0.412, 0.724], ["O", 0.6237, 0.0346, 0.9922], ["Nb", 0.9926, 0.875, 0.8488], ["O", 0.8338, 0.8632, 0.8343], ["O", 0.1848, 0.1608, 0.0796], ["O", 0.6465, 0.2737, 0.4144], ["O", 0.4254, 0.3313, 0.8264], ["Al", 0.8333, 0.6421, 0.5124], ["O", 0.7705, 0.8695, 0.0886], ["Al", 0.2681, 0.9135, 0.309], ["Al", 0.7155, 0.1771, 0.3155], ["Nb", 0.6176, 0.8941, 0.0616], ["O", 0.7528, 0.369, 0.8035], ["O", 0.0265, 0.9904, 0.9595], ["O", 0.9921, 0.7599, 0.9758], ["O", 0.8063, 0.3952, 0.1141], ["O", 0.1774, 0.8532, 0.8056], ["Al", 0.6167, 0.6445, 0.6777], ["Al", 0.6801, 0.6213, 0.2778], ["O", 0.9764, 0.5573, 0.0576], ["Nb", 0.7899, 0.3114, 0.6608], ["O", 0.2814, 0.1135, 0.8064], ["Al", 0.4436, 0.3185, 0.998], ["O", 0.9409, 0.0421, 0.4619], ["O", 0.9836, 0.9821, 0.7102], ["O", 0.3914, 0.4802, 0.6313], ["O", 0.1787, 0.5963, 0.6684], ["O", 0.1508, 0.8331, 0.3517], ["Al", 0.4821, 0.7748, 0.8576], ["O", 0.0024, 0.7119, 0.7672], ["O", 0.2007, 0.3544, 0.7144], ["O", 0.5589, 0.9242, 0.2018], ["Al", 0.0553, 0.3519, 0.7723], ["Al", 0.2737, 0.2704, 0.8292], ["O", 0.0981, 0.2146, 0.3967], ["O", 0.3098, 0.9761, 0.4386], ["Al", 0.0263, 0.5922, 0.6784], ["O", 0.5526, 0.8876, 0.456], ["O", 0.7699, 0.4106, 0.5405], ["O", 0.4931, 0.1182, 0.6138], ["O", 0.5791, 0.3301, 0.628], ["O", 0.7762, 0.1485, 0.634], ["Al", 0.0473, 0.4979, 0.4267], ["Al", 0.2487, 0.5772, 0.033], ["O", 0.6529, 0.4514, 0.2629], ["Nb", 0.499, 0.2399, 0.5078], ["Al", 0.6481, 0.3723, 0.1202], ["Al", 0.7052, 0.4946, 0.8706], ["Al", 0.5855, 0.1608, 0.0643], ["O", 0.2959, 0.3049, 0.9762], ["O", 0.5532, 0.6447, 0.5504], ["O", 0.1636, 0.6256, 0.914], ["Nb", 0.264, 0.6659, 0.3219], ["Al", 0.9096, 0.3379, 0.2107], ["O", 0.1053, 0.2749, 0.8874], ["O", 0.1715, 0.4246, 0.4793], ["Al", 0.9857, 0.1352, 0.3505], ["O", 0.4904, 0.1125, 0.4011], ["O", 0.0067, 0.0474, 0.2247], ["O", 0.4371, 0.1734, 0.0862], ["O", 0.0071, 0.4941, 0.7938], ["O", 0.5986, 0.2906, 0.987], ["Al", 0.2209, 0.6936, 0.7892], ["Nb", 0.8727, 0.0224, 0.6008], ["O", 0.8661, 0.2275, 0.3057], ["O", 0.7385, 0.5764, 0.4125], ["O", 0.8271, 0.5784, 0.9079], ["Nb", 0.4474, 0.9912, 0.5094], ["O", 0.6613, 0.2189, 0.1811], ["O", 0.7125, 0.7806, 0.3027], ["Al", 0.6414, 0.9106, 0.3363], ["Nb", 0.3108, 0.9584, 0.7947], ["O", 0.0282, 0.3276, 0.1226], ["O", 0.5582, 0.7491, 0.9925], ["O", 0.7827, 0.636, 0.1646], ["O", 0.59, 0.5285, 0.7734], ["O", 0.3346, 0.536, 0.2644], ["O", 0.607, 0.7719, 0.7648]]}, "structure_after_r2scan": {"lattice_angstrom": [[11.584, 0.042, -0.12], [0.042, 11.695, -0.221], [-0.12, -0.221, 11.551]], "sites_fractional": [["O", 0.3459, 0.2797, 0.5039], ["O", 0.3741, 0.9273, 0.6523], ["O", 0.7694, 0.677, 0.6527], ["O", 0.9143, 0.7631, 0.4697], ["Al", 0.5269, 0.6071, 0.0588], ["Al", 0.7455, 0.8166, 0.7209], ["Al", 0.8217, 0.5362, 0.0604], ["Al", 0.1514, 0.3012, 0.0269], ["O", 0.5047, 0.4589, 0.4137], ["O", 0.3235, 0.6439, 0.4723], ["O", 0.2662, 0.0286, 0.2104], ["Al", 0.4407, 0.5612, 0.5127], ["Nb", 0.1105, 0.0212, 0.1102], ["O", 0.101, 0.6313, 0.3786], ["Al", 0.9888, 0.612, 0.9085], ["Al", 0.0678, 0.4823, 0.1527], ["Al", 0.2414, 0.4606, 0.617], ["O", 0.4873, 0.4034, 0.1236], ["O", 0.9903, 0.4539, 0.2889], ["Al", 0.8196, 0.7766, 0.2023], ["O", 0.1877, 0.4467, 0.0709], ["Al", 0.4786, 0.4825, 0.2567], ["O", 0.7577, 0.9093, 0.6076], ["Al", 0.3187, 0.1656, 0.1724], ["O", 0.541, 0.6225, 0.2117], ["O", 0.7238, 0.0363, 0.3476], ["Al", 0.6677, 0.4338, 0.4189], ["O", 0.9453, 0.3041, 0.6703], ["O", 0.9609, 0.5513, 0.5446], ["O", 0.4273, 0.9161, 0.8933], ["O", 0.1619, 0.6411, 0.1571], ["O", 0.3002, 0.2767, 0.2716], ["O", 0.1578, 0.8688, 0.1182], ["Al", 0.0251, 0.7651, 0.3746], ["O", 0.648, 0.5128, 0.0139], ["O", 0.3675, 0.7113, 0.7876], ["O", 0.3892, 0.59, 0.0076], ["O", 0.3495, 0.7894, 0.273], ["O", 0.9665, 0.7762, 0.2292], ["Al", 0.2277, 0.2902, 0.4011], ["Al", 0.0655, 0.751, 0.1147], ["Al", 0.4936, 0.412, 0.7244], ["O", 0.6301, 0.0306, 0.9896], ["Nb", 0.9899, 0.8712, 0.8484], ["O", 0.8302, 0.8665, 0.8374], ["O", 0.1855, 0.16, 0.0799], ["O", 0.6478, 0.2754, 0.4147], ["O", 0.4227, 0.3359, 0.8262], ["Al", 0.8356, 0.6476, 0.5142], ["O", 0.7719, 0.864, 0.0923], ["Al", 0.2649, 0.9132, 0.3023], ["Al", 0.7186, 0.1783, 0.315], ["Nb", 0.6205, 0.8935, 0.0591], ["O", 0.755, 0.3683, 0.8055], ["O", 0.0326, 0.987, 0.9603], ["O", 0.9916, 0.761, 0.9798], ["O", 0.8071, 0.3943, 0.113], ["O", 0.177, 0.8505, 0.8041], ["Al", 0.6205, 0.6433, 0.6792], ["Al", 0.6801, 0.6226, 0.2804], ["O", 0.9756, 0.5561, 0.0578], ["Nb", 0.7847, 0.3124, 0.6583], ["O", 0.2805, 0.112, 0.7999], ["Al", 0.4446, 0.3154, 0.9947], ["O", 0.945, 0.043, 0.4622], ["O", 0.9782, 0.9746, 0.7101], ["O", 0.3916, 0.4806, 0.6307], ["O", 0.1769, 0.5938, 0.6715], ["O", 0.1539, 0.8326, 0.3567], ["Al", 0.4817, 0.7755, 0.8557], ["O", 0.9975, 0.7109, 0.769], ["O", 0.1992, 0.3546, 0.7117], ["O", 0.5613, 0.9269, 0.199], ["Al", 0.0534, 0.3524, 0.7685], ["Al", 0.271, 0.2694, 0.8255], ["O", 0.1013, 0.2157, 0.3951], ["O", 0.3055, 0.9839, 0.4342], ["Al", 0.0246, 0.5895, 0.6805], ["O", 0.5492, 0.889, 0.4512], ["O", 0.7626, 0.4183, 0.5472], ["O", 0.4917, 0.1193, 0.6121], ["O", 0.5805, 0.3262, 0.632], ["O", 0.7778, 0.1476, 0.6313], ["Al", 0.0499, 0.502, 0.4254], ["Al", 0.2468, 0.5763, 0.0347], ["O", 0.6536, 0.4514, 0.2629], ["Nb", 0.5001, 0.2369, 0.5041], ["Al", 0.6489, 0.37, 0.1192], ["Al", 0.7046, 0.4952, 0.8707], ["Al", 0.588, 0.1578, 0.0607], ["O", 0.297, 0.2959, 0.9752], ["O", 0.5538, 0.6426, 0.5519], ["O", 0.1625, 0.6279, 0.9157], ["Nb", 0.2644, 0.6686, 0.325], ["Al", 0.912, 0.3357, 0.2092], ["O", 0.1052, 0.2744, 0.8811], ["O", 0.1738, 0.4273, 0.4772], ["Al", 0.9864, 0.1357, 0.3534], ["O", 0.4905, 0.1095, 0.3976], ["O", 0.0066, 0.0496, 0.2233], ["O", 0.4402, 0.1684, 0.0839], ["O", 0.0056, 0.4947, 0.7942], ["O", 0.5989, 0.2846, 0.9843], ["Al", 0.2214, 0.6926, 0.7932], ["Nb", 0.8703, 0.0185, 0.5971], ["O", 0.8687, 0.2295, 0.3056], ["O", 0.7398, 0.5791, 0.4141], ["O", 0.8244, 0.5803, 0.9107], ["Nb", 0.4438, 0.9916, 0.5085], ["O", 0.6654, 0.2182, 0.1793], ["O", 0.7122, 0.7829, 0.3069], ["Al", 0.6409, 0.9148, 0.337], ["Nb", 0.3085, 0.9572, 0.7906], ["O", 0.0287, 0.3258, 0.1187], ["O", 0.5561, 0.7465, 0.9917], ["O", 0.7832, 0.6342, 0.1692], ["O", 0.5909, 0.5296, 0.7721], ["O", 0.3346, 0.5373, 0.2645], ["O", 0.606, 0.7741, 0.7654]]}, "run_times": ["r²SCAN and HSE06 on the channel's crystal in our DFT code (8 atoms): 26 s on 16 vCPUs (Intel Xeon).", "melt and quench of the insulator on the channel with PET-MAD, 10 runs (239 atoms): 558 to 2,643 s each on 16 vCPUs (AMD EPYC, Intel Xeon).", "r²SCAN relaxation of the stack in our DFT code, 10 runs (239 atoms): 148 to 268 s each on 16 vCPUs (Intel Xeon).", "melt, quench and vibrations of the glass with PET-MAD, on its energy's gradient, 6 runs (119 atoms): 3,544 to 3,651 s each on 4 vCPUs (AMD EPYC).", "r²SCAN relaxation of the glass in our DFT code, 6 runs (119 atoms): 102 to 471 s each on 16 vCPUs (AMD EPYC, Intel Xeon).", "levels of the glass in our DFT code, once with HSE06 and twice with dielectric-dependent PBE0, 6 runs (119 atoms): 171 to 263 s each on 16 vCPUs (AMD EPYC)."]}